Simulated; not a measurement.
{"formula": "Cs2NaCoCl6", "space_group": "Immm", "property": "barrier to an ion's migration", "of": {"ion": "Cl", "charge": -1, "mechanism": "vacancy", "path": "the easiest that leads in all three directions"}, "method": {"name": "r²SCAN+U+rVV10 (U = 2.3 eV on Co) in a supercell, on paths from nudged elastic bands in the learned potential PET-OMat", "program": "The DFT code, with UPET 0.3.1 and ASE 3.30 for the paths", "known_error": "For halide vacancies in seven simple salts in our tests, plain r²SCAN missed measured barriers by about 0.15 eV on average, and made the fluorides' too low; none of those tests was on a magnet."}, "notes": ["The barrier is the least energy, above the lowest form of one isolated vacancy, at which the hops that were found join into one network in three directions. The energy to make the vacancy, its binding to other defects, and zero-point motion are left out.", "The supercell has 80 atoms and repeats every 14.4 Å, with the crystal's lattice held. The vacancy is made by removing Cl⁻, against a uniform background charge, so no polaron goes with it.", "The potential's own figures and the size corrections come from structures that the learned potential PET-OMat relaxed and DFT didn't. The potential was trained on PBE, and has no notion of charge.", "Each energy has its own size correction, for the strain between the defect and its periodic copies, which the potential finds in a cell of 320 atoms.", "An element's sites are numbered in the order in which the structure lists them.", "The search follows a limited number of forms and hops, and can miss a lower path.", "Fixed settings of the search for hops, unless a run says otherwise: BFGS relaxes the defect's forms to 0.015 eV/Å or for 150 steps, whichever comes first. Each hop is first relaxed halfway along, in up to 5 of the roomiest ways past the atoms in between. Only hops that may bear on a barrier, and a few more, get a band, by one of those ways. Another way gets one only if its middle lies below that band's top, so a lower way can be missed. A band starts with 5 to 9 images between its ends, and has springs of 1 eV/Å² and the improved tangent. FIRE moves it to 0.3 eV/Å or for 25 steps, and then, with its top image climbing and looser limits for the others, to 0.04 eV/Å or for 80 steps. A band that passes a resting place is split there. A top image that hasn't settled is then moved on its own, by BFGS. A hop is given up if its ends relax to other places, if over 0.12 eV/Å is left on its top image, or if an atom jumps over 2.2 Å between images. In a larger cell BFGS relaxes each form and saddle to 0.01 eV/Å or for 110 steps, with a saddle kept from moving along its unstable mode, or along its band if none is found. It counts as lost there if its fastest atom's distance to one of its 4 nearest neighbours changes by over 0.3 Å. Any band still running 120 minutes into the search is stopped, and so is any relaxation at 180 minutes.", "Fixed settings of the denser bands in PET-OMat: up to 12 hops that still have no saddle, and may decide the easiest path or the barrier that was asked for, get such bands from two starts, and keep the lower. Those have 7 to 35 images between their ends, whatever number the run has set, and springs of 5 eV/Å². FIRE moves them whole for up to 250 steps, and only then do their top images climb, by BFGS. They are given up 220 minutes into the search, and in this potential the search's other two limits on time are 180 minutes longer than usual.", "Fixed settings of DFT's correction of a hop: it takes up to 10 quasi-Newton steps, which start from the potential's force constants and move no atom over 0.2 Å. They end once the next is predicted to change the energy by under 0.02 eV, or 0.06 after the last that is allowed, and that change is added. A saddle whose first forces reach 0.15 eV/Å (rms) is also tested by a step off it, if any step is left.", "The remaining notes are on the crystal's structure and ground state.", "In our tests on five chlorides and bromides, the gap in r²SCAN with a U was up to 1.5 eV too narrow.", "r²SCAN+U+rVV10 can choose the wrong magnetic order, or give one to a crystal that really has none.", "With a U, an order of the d orbitals can distort a crystal far more than it really does."], "caution": "Some of these results are doubtful; see the notes after them.", "values": {"barrier_in_all_three_directions_eV": 0.77, "hops_calculated_in_DFT": [{"between": "Cl2 and Cl1", "length_Å": 3.87, "direction": "along ⟨111⟩", "saddle_above_the_lowest_form_eV": 0.77}, {"between": "Cl2 and Cl1", "length_Å": 3.87, "direction": "along ⟨1 −1 1⟩", "saddle_above_the_lowest_form_eV": 0.77}, {"between": "Cl2 and Cl2", "length_Å": 3.87, "direction": "along b", "saddle_above_the_lowest_form_eV": 0.79}, {"between": "Cl2 and Cl2", "length_Å": 3.87, "direction": "along a", "saddle_above_the_lowest_form_eV": 0.81}], "neighbours_of_the_moving_ion": {"at_the_limiting_saddle": "1 Na at 2.46 Å and 2 Cs at 3.18 Å", "nearest_other_atom_there": "Cl at 3.56 Å", "nearest_Na_there_had_they_not_moved": "2.17 Å", "nearest_Na_when_it_is_on_its_lattice_site": "1 at 2.73 Å"}, "size_correction_in_the_barrier_eV": -0.03, "by_the_learned_potential_alone": {"barrier_in_all_three_directions_eV": 0.76, "energies_along_the_limiting_hop_without_size_correction_eV": [0.02, 0.24, 0.54, 0.72, 0.8, 0.74, 0.56, 0.23, 0.01], "limiting_hop_bows_by_Å": 0.0}}, "structure": {"cell": {"a": 7.197, "b": 7.238, "c": 10.266}, "sites": [["Cs", "4i", 0, 0, 0.2503], ["Na", "2b", 0, 0.5, 0.5], ["Co", "2d", 0.5, 0, 0.5], ["Cl", "4j", 0.5, 0, 0.2659], ["Cl", "8n", 0.2311, 0.2677, 0]], "relaxed_in": "r²SCAN+U+rVV10 (U = 2.3 eV on Co)", "starting_structure": "a calculated one from the Alexandria database"}, "ground_state": {"method": "r²SCAN+U+rVV10", "program": "dft", "energy_above_hull_meV_per_atom": 31, "magnetic_order": "antiferromagnetic"}, "notes_on_the_results": {"notes": ["Those differ slightly, which adds to the error of any difference between the runs, and can by itself fail a check.", "As the potential relaxes it, without DFT, the vacancy is lowest at Cl1. It is 0.01 eV higher at Cl2 and 0.01 eV higher at Cl2. In r²SCAN+U+rVV10, with the potential's correction for the cell's size, Cl2 is the lowest, and Cl2 is as low and Cl1 is 0.02 eV higher.", "The path also needs 2 other kinds of hop, with lower saddles, which this calculation left to the potential.", "The supercell's net moment is 0.0 μB with the vacancy at rest, and 0.0 at the saddle. Each was started from one pattern of spins, and other states of the spins or orbitals, which weren't searched, could shift the barrier.", "On the potential's vacancy and saddle, r²SCAN+U+rVV10 found forces of 0.22 eV/Å (rms). Relaxing them in r²SCAN+U+rVV10 moved atoms by up to 0.30 Å. That took 3 steps for the vacancy and 4 steps for the saddle.", "Of 22 candidate hops, the potential has a finished band for 9. With no correction for the cell's size, it has the limiting hop's top at 0.80 eV. The lowest hops that this calculation left to the potential are one from Cl2 to Cl2, of 3.33 Å along a, with its top at 0.27 eV; one from Cl2 to Cl1, of 3.37 Å along ⟨1 −1 1⟩, at 0.28 eV; one from Cl2 to Cl1, of 3.37 Å along ⟨111⟩, at 0.28 eV. Those with no finished band include one from Cl1 to Cl1, of 5.12 Å, whose roughly relaxed middle lies at 2.08 eV.", "The easiest path takes 0.77 eV, by a calculation that rests partly on structures which only the potential relaxed.", "To the potential this lattice is squeezed, with a mean pressure of 0.7 GPa, which can shift its own values. PET-OMat takes no spins as input, and learned mostly from parallel ones.", "In the supercell the potential has 0.79 eV for the saddle that limits its own easiest path, and on the same structures, with no atom moved, a second potential, MACE-MPA-0, has 0.75 eV.", "The remaining notes are on the crystal's structure and ground state.", "The crystal's structure is within 0.1 Å of space group Fm-3m.", "The crystal's relaxation began in space group Fm-3m with 10 atoms in the primitive cell, and didn't keep that symmetry."]}, "run_times": {"this_property": ["The learned potential PET-OMat, relaxations and nudged elastic bands for a vacancy's hops, then single points of the smaller cell in MACE-MPA-0 (79 atoms, at least 9 paths, minima and saddles relaxed again with 319 atoms): 5.0 min on 16 vCPUs (AMD EPYC).", "The learned potential PET-OMat, finite-difference Hessian to precondition DFT's steps, 7 runs (79 atoms): 37 to 75 s each on 4 vCPUs, summing to 7.4 min.", "r²SCAN+U+rVV10 single point, 10 runs (79 atoms, 1 k-point, spin-polarised, charged cell): 8.8 to 62 min each on 16 vCPUs, summing to 5.5 h.", "r²SCAN+U+rVV10 single point, 25 runs (79 atoms, 1 k-point, spin-polarised, charged cell): 35 s to 4.9 min each on 16 vCPUs, summing to 52 min.", "Together these used 103 vCPU-hours."]}}